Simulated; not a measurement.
{"formula": "Ca2FePt2", "space_group": "Immm", "property": "relaxed structure and formation energy", "method": {"name": "r²SCAN", "program": "our DFT code", "known_error": "On magnetic metals in our tests, it missed measured formation enthalpies by 0.08 eV per atom and volumes by 2% on average. Its competing phases and elements may have used any of our builds. Put on one zero, their energies agreed within 0.13 meV per atom in nine of ten, but about one magnetic run in fifty ended in another state."}, "notes": ["A learned potential took the relaxation's first steps, and DFT finished it. No distortion of lower symmetry was looked for, except any that an order of spins or orbitals brings, so the crystal may be unstable against one.", "The values with spin–orbit coupling rest on a further run, with no atom moved and the spins started along c. All the others leave it out. In our tests on six compounds, our DFT code and VASP differed by 0.01 eV per atom on average in the coupling's effect on the formation energy.", "The hull is built from a list of measured and predicted phases of these elements, in the same method. Most of those were relaxed by a learned potential and then loosely by DFT, which in a few left the potential's cell as it was.", "In our tests the cohesive energies of 22 transition metals missed by 0.4 eV per atom on average, and a compound carries its elements' errors in proportion.", "The states at the Fermi level are averaged over about 0.1 eV.", "The formation energy is relative to fcc Ca, ferromagnetic bcc Fe and fcc Pt.", "Our list of phases has no other structure of this formula, so none was compared.", "r²SCAN puts the magnetic metals Cr, Fe and Co too low in energy beside many of their compounds, so one that has been made can seem unstable, most of all where that element is among its competing phases. In our tests, the formation energies of CoSb, Co₂P, Zr₂Co, HfCo₂, FeGe, FeSi and Cr₃Si lay about 0.1 to 0.2 eV per atom above measured ones, but those of Pt's alloys with Cr or Fe (CrPt₃, FePt, FePt₃ and Fe₃Pt) lay about as far below.", "r²SCAN can give a metal moments that are too large, or that the real one lacks, and can choose the wrong order."], "values": {"formation_energy_eV_per_atom": -0.727, "energy_above_hull_meV_per_atom": 49, "cohesive_energy_eV_per_atom": 4.77, "band_gap_eV": 0.0, "states_at_fermi_level_per_eV_per_atom": 0.46, "unenhanced_sommerfeld_coefficient_mJ_per_K2_per_mol_of_atoms": 1.07, "density_g_per_cm3": 8.39, "volume_Å3_per_atom": 20.82, "magnetic_order": "antiferromagnetic", "kind_of_order_is_decided_in_this_method": true, "net_moment_μB_per_formula_unit": 0.0, "formation_energy_with_spin_orbit_eV_per_atom": -0.708, "band_gap_with_spin_orbit_eV": 0.0, "states_at_fermi_level_with_spin_orbit_per_eV_per_atom": 0.44, "dimensions_of_bonding": 3, "is_polar": false, "nearest_neighbours_Å": {"Fe–Pt": 2.55, "Ca–Pt": 3.02}, "neighbours": {"Ca": "6 Pt (2 at 3.02 and 4 at 3.06 Å), 4 Fe (2 at 3.33 and 2 at 3.37 Å) and 5 Ca (1 at 3.58 and 4 at 3.60 Å)", "Fe": "4 Pt at 2.55 Å and 8 Ca (4 at 3.33 and 4 at 3.37 Å) [icosahedron]", "Pt": "2 Fe at 2.55 Å, 2 Pt at 2.68 and 2.93 Å and 6 Ca (2 at 3.02 and 4 at 3.06 Å)"}, "lowest_mixture_of_other_formulas": [{"formula": "CaPt", "space_group": "P6_3/mmc", "share_of_atoms": 0.8, "formation_energy_eV_per_atom": -0.971, "structure_is_by_analogy": true}, {"formula": "Fe", "share_of_atoms": 0.2}], "energy_above_that_mixture_meV_per_atom": 49}, "structure": {"cell": {"a": 4.182, "b": 5.616, "c": 8.867}, "sites": [["Ca", "4i", 0, 0, 0.2982], ["Fe", "2b", 0, 0.5, 0.5], ["Pt", "4g", 0, 0.2613, 0]], "relaxed_in": "r²SCAN", "before_relaxation": {"source": "a calculated one from the Alexandria database", "space_group": "Immm", "cell": {"a": 4.199, "b": 5.616, "c": 8.921}, "sites": [["Ca", "4i", 0, 0, 0.2983], ["Fe", "2b", 0, 0.5, 0.5], ["Pt", "4g", 0, 0.2595, 0]]}}, "run_times": {"relaxation_and_ground_state": ["The learned potential PET-OMat, first guess at the structure, which DFT may not use (5 atoms): 9 s on 4 vCPUs (Intel Xeon).", "Our DFT code, r²SCAN single point, 6 runs: from 8 s (5 atoms, 96 k-points, spin-polarised) to 27 s (5 atoms, 864 k-points, spin-polarised) on 4 vCPUs (Intel Xeon), summing to 96 s.", "Our DFT code, r²SCAN single point, 4 runs (10 atoms, spin-polarised): from 6 s (240 k-points, light settings) to 15 s (288 k-points, light settings) on 16 vCPUs, summing to 44 s.", "Our DFT code, r²SCAN relaxation, 2 runs (432 k-points, spin-polarised): 11 s (5 atoms, 5 steps) and 18 s (10 atoms, 4 steps) on 16 vCPUs.", "Our DFT code, r²SCAN single point with band energies (10 atoms, 432 k-points, bands at 209 k-points, spin-polarised): 33 s on 16 vCPUs (Intel Xeon).", "Our DFT code, r²SCAN single point with density of states (10 atoms, 108 k-points, 864-point k-mesh for the density of states, spin-polarised): 23 s on 16 vCPUs (Intel Xeon).", "Our DFT code, r²SCAN+SOC single point with density of states (10 atoms, 108 k-points, 864-point k-mesh for the density of states): 53 s on 16 vCPUs (Intel Xeon).", "Together these used 56 vCPU-minutes."]}}